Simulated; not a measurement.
{"formula": "Cs2NiPu3O12", "space_group": "P-1", "property": "electric field gradients and quadrupole couplings", "method": {"name": "r²SCAN+U (U = 2.4 eV on Ni and 1 eV on Pu)", "program": "our DFT code", "known_error": "In our tests on 74 crystals, none a known magnet or with a U, 83 quadrupole couplings lay typically 10% from the measured ones, but small ones can be far off, and in four salts with nearly degenerate d orbitals Fe's Mössbauer splittings were mostly 1.6 to 3 times too large."}, "notes": ["The gradients are for atoms at rest. Vzz is the tensor's principal value of largest size. A coupling is the size of eQVzz/h, for the isotope's tabulated quadrupole moment Q (Stone, IAEA, INDC(NDS)-0833, 2021). A site's number counts its element's sites in the structure's order.", "Spin–orbit coupling is left out, which can move the gradients at and beside Pu. In our tests it moved some heavy elements' by next to nothing, and Bi's in Bi₂Se₃ by over half.", "The gradient at Ni is less sure than the known error says. In our repeats of gradients over 0.3 × 10²¹ V/m² that passed our other checks, our DFT code's and VASP's sizes differed by over a quarter at 17 of 48 sites of Ni and 12 of 44 of Ir, against 4% of all others.", "The gradients are those of the magnetic state, whose order, uneven filling of the orbitals or slight distortion can give a site a gradient or an asymmetry that the structure's symmetry forbids. Where it makes a site's atoms differ, the largest is given. An NQR line leaves out the hyperfine field of that order, which would split it.", "The remaining notes are on the crystal's structure and ground state.", "In our tests on oxides, the gap in r²SCAN with a U missed measured ones by 0.5 eV on average, and was about as often too wide as too narrow.", "With spin–orbit coupling a gap in r²SCAN+U is usually too narrow, so it needn't be nearer the real one than the gap without.", "r²SCAN+U can choose the wrong magnetic order, or give one to a crystal that really has none.", "With a U, an order of the d orbitals can distort a crystal far more than it really does."], "caution": "Some of these results are doubtful; see the notes after them.", "values": {"sites": {"Cs": {"Vzz_1e21_V_per_m2": 0.91, "asymmetry": 0.96, "isotope": "133Cs", "quadrupole_coupling_size_MHz": 0.075, "highest_NQR_line_MHz": 0.015}, "Ni": {"Vzz_1e21_V_per_m2": -0.76, "asymmetry": 0.59, "isotope": "61Ni", "quadrupole_coupling_size_MHz": 2.96, "highest_NQR_line_MHz": 1.57}, "Pu1": {"Vzz_1e21_V_per_m2": null}, "Pu2": {"Vzz_1e21_V_per_m2": null}, "Pu3": {"Vzz_1e21_V_per_m2": null}, "O1": {"Vzz_1e21_V_per_m2": 6.88, "asymmetry": 0.47, "Vzz_axis": "towards a neighbouring Pu", "isotope": "17O", "quadrupole_coupling_size_MHz": 4.26, "highest_NQR_line_MHz": 1.23}, "O2": {"Vzz_1e21_V_per_m2": 5.33, "asymmetry": 0.43, "Vzz_axis": "towards a neighbouring Pu", "isotope": "17O", "quadrupole_coupling_size_MHz": 3.3, "highest_NQR_line_MHz": 0.956}, "O3": {"Vzz_1e21_V_per_m2": 6.94, "asymmetry": 0.3, "Vzz_axis": "towards a neighbouring Pu", "isotope": "17O", "quadrupole_coupling_size_MHz": 4.3, "highest_NQR_line_MHz": 1.27}, "O4": {"Vzz_1e21_V_per_m2": 5.93, "asymmetry": 0.62, "Vzz_axis": "towards a neighbouring Pu", "isotope": "17O", "quadrupole_coupling_size_MHz": 3.67, "highest_NQR_line_MHz": 1.03}, "O5": {"Vzz_1e21_V_per_m2": 6.04, "asymmetry": 0.48, "Vzz_axis": "towards a neighbouring Pu", "isotope": "17O", "quadrupole_coupling_size_MHz": 3.74, "highest_NQR_line_MHz": 1.08}, "O6": {"Vzz_1e21_V_per_m2": 4.28, "asymmetry": 0.81, "Vzz_axis": "at 20° to its shortest bond (to Pu)", "isotope": "17O", "quadrupole_coupling_size_MHz": 2.65, "highest_NQR_line_MHz": 0.723}}}, "structure": {"cell": {"a": 7.297, "b": 7.348, "c": 7.363, "alpha": 64.96, "beta": 64.75, "gamma": 64.94}, "sites": [["Cs", "2i", 0.3691, 0.3809, 0.3699], ["Ni", "1a", 0, 0, 0], ["Pu", "1b", 0, 0, 0.5], ["Pu", "1c", 0, 0.5, 0], ["Pu", "1d", 0.5, 0, 0], ["O", "2i", 0.0462, 0.0683, 0.6899], ["O", "2i", 0.0556, 0.6629, 0.6957], ["O", "2i", 0.066, 0.6898, 0.051], ["O", "2i", 0.3001, 0.937, 0.3513], ["O", "2i", 0.3154, 0.9501, 0.9291], ["O", "2i", 0.3294, 0.3169, 0.9366]], "relaxed_in": "r²SCAN+U (U = 2.4 eV on Ni and 1 eV on Pu)", "starting_structure": "a calculated one from the Alexandria database"}, "ground_state": {"method": "r²SCAN+U", "program": "our DFT code", "energy_above_hull_meV_per_atom": 47, "magnetic_order": "ferromagnetic"}, "notes_on_the_results": {"notes": ["In 10²¹ V/m², Vzz comes out as −57.7 (asymmetry 0.89) at Pu1, +67.8 (asymmetry 0.52) at Pu2 and +71.4 (asymmetry 0.58) at Pu3. That isn't given as a value, since the f shell may be partly filled, and this calculation can't be relied on for which of its orbitals are filled.", "By Löwdin's projections, O1's p orbital along the axis of Vzz holds 1.45 electrons, and the two across it 1.59 each on average; O3's p orbital along the axis of Vzz holds 1.45 electrons, and the two across it 1.60 each on average; O5's p orbital along the axis of Vzz holds 1.45 electrons, and the two across it 1.59 each on average. These counts move charge from anions to cations, so they compare only between sites with like neighbours, and to about 0.03 electron. In our tests an imbalance of under 0.2 electron followed the gradient poorly.", "Where the asymmetry is near 1, Vzz's sign and axis say little.", "The remaining notes are on the crystal's structure and ground state.", "The crystal's relaxation began in space group R-3m with 18 atoms in the primitive cell, and didn't keep that symmetry.", "The ground state's moments on plutonium are the spins alone, without the orbital moments that spin–orbit coupling brings. The real moments on plutonium, and their order, may be quite different, or they may vanish.", "The electrons with a U may settle in several states, and this is the lowest that a search found in this cell."]}, "run_times": {"this_property": ["Our DFT code, r²SCAN+U single point with electric field gradients (18 atoms, 144 k-points, spin-polarised): 96 s on 16 vCPUs (Intel Xeon).", "Our DFT code, r²SCAN+U single point (18 atoms, 144 k-points, spin-polarised): 87 s on 16 vCPUs (AMD EPYC).", "Together these used 49 vCPU-minutes."]}}